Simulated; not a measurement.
{"material": "amorphous Si₅₁Ca₄₉ oxide", "family": "silicate glasses and oxynitrides", "design": {"base": "Si", "second": "Ca", "second_percent": 49, "third": null, "third_percent": 0, "fourth": null, "fourth_percent": 0, "nitrogen": 0}, "nominal_atomic_percent": {"Ca": 19.52, "O": 60.16, "Si": 20.32}, "method": "One cell of this glass, which learned potentials quenched from the melt and DFT then relaxed. One cell's values scatter about the glass's. Springs kept the hot anions from pairing. So fast a quench leaves more disorder than a real glass has, and the composition may really crystallise or unmix. VASP then calculated the cells in r²SCAN+rVV10 at one k-point, without spin. A learned potential proposes how the ions follow a strain or a field, and directions in which it slides are pinned. That can leave one cell's modulus a fifth too high. The moduli are Voigt's averages, an upper bound. Neighbours are counted within 1.32 times the cation's usual distance to its three nearest anions, and their means are over the cations. The mean bond length averages each kind of bond's median. The formation energy is from the elements' crystals and molecules, with no correction. The electrons' responses are plain r²SCAN's. The spectrum is of independent electrons on a finer mesh, with the empty bands raised by HSE06's shift. Tauc's line is fitted where α is 30,000 to 200,000 per cm, and no gap is given where it ends well below the cells' lowest transitions. The index is at 633 nm, from ε∞ in a finite field, with that spectrum's dispersion.", "check_against_measurements": {"summary": "Against measurements on dense films and bulk glasses of oxides and oxynitrides, this method's mean error, and its root-mean-square error in a change, were: density 1% low and 5% (45 cases); Young's modulus 18% low and 21% (29 cases); index 1% high and 3% (34 cases); dielectric constant κ 3% low and 37% (76 cases); Tauc gap 13% low and 23% (31 cases, and 1 with no value). Over amorphous materials of all sorts, they were 1% high and 2% for 50 bond lengths, and 1% high and 13% for 53 coordination numbers. No formation energy or thermal conductivity was compared.", "properties": {"density": {"bar": "met", "least_change_taken_as_resolved": "12%"}, "Young's modulus": {"bar": "missed, with an error in a change of 21% (23% among films), against a bar of 11% and 64% for predicting no change", "least_change_taken_as_resolved": "26%"}, "refractive index": {"bar": "missed, with an error in a change of 4.1% among films, against a bar of 3.5% and 19% for predicting no change", "least_change_taken_as_resolved": "7%"}, "dielectric constant κ": {"bar": "missed, with an error in a change of 37% (45% among films), against a bar of 15% and 90% for predicting no change", "least_change_taken_as_resolved": "57%"}, "Tauc gap": {"bar": "missed, with an error in a change of 23%, against a bar of 9% and 39% for predicting no change", "least_change_taken_as_resolved": "26%"}, "mean bond length": {"bar": "missed, with an error in a change of 2.7% among films, against a bar of 2% and 22% for predicting no change", "least_change_taken_as_resolved": "4%"}, "mean coordination number": {"bar": "missed, with an error in a change of 13% (15% among films), against a bar of 10% and 69% for predicting no change", "least_change_taken_as_resolved": "17%"}}}, "atoms_in_the_cell": {"Ca": 20, "O": 60, "Si": 20}, "density_g_per_cm3": 2.877, "youngs_modulus_gpa": 82.639, "mean_coordination": 5.025, "mean_bond_length_angstrom": 2.085, "formation_energy_ev_per_atom": -3.23, "static_dielectric_constant": 8.208, "refractive_index": 1.652, "tauc_gap_ev": 6.203, "bulk_modulus_gpa": 58.8, "shear_modulus_gpa": 32.644, "electronic_dielectric_constant": 2.686, "hse06_gap_between_levels_at_gamma_ev": 5.585, "failures": [], "structure_from_the_learned_potential": {"cubic_cell_side_angstrom": 11.057, "positions_angstrom": {"Ca": [[1.172, 10.905, 1.652], [0.889, 5.496, 8.459], [1.764, 7.97, 10.66], [1.55, 5.793, 3.826], [9.378, 9.961, 11.036], [5.972, 10.225, 4.502], [4.58, 10.849, 1.325], [2.511, 9.174, 4.221], [3.945, 1.22, 6.862], [10.354, 3.449, 5.917], [6.864, 0.834, 9.567], [7.954, 7.695, 2.856], [6.621, 7.972, 9.778], [6.591, 2.45, 4.074], [6.114, 4.102, 7.397], [0.734, 4.769, 0.417], [9.512, 10.26, 4.704], [6.576, 4.909, 1.374], [0.823, 1.635, 9.744], [0.908, 10.006, 7.463]], "O": [[10.032, 8.247, 3.472], [0.023, 8.908, 1.026], [2.509, 5.716, 10.17], [7.541, 6.021, 6.763], [4.588, 8.966, 2.698], [8.51, 7.821, 0.257], [4.771, 0.444, 10.179], [5.928, 7.894, 7.444], [10.524, 10.815, 9.134], [4.31, 4.384, 0.59], [5.357, 6.051, 9.975], [7.894, 3.054, 6.029], [8.458, 2.666, 10.876], [6.242, 1.822, 7.574], [8.023, 9.924, 9.073], [10.09, 3.629, 1.701], [6.898, 8.053, 4.939], [5.378, 5.937, 5.656], [8.033, 10.062, 2.933], [10.112, 5.408, 7.207], [8.288, 5.329, 2.764], [1.585, 7.818, 2.678], [1.408, 3.851, 6.807], [3.088, 0.067, 2.941], [10.807, 1.244, 5.668], [1.5, 7.425, 5.495], [5.2, 10.373, 6.666], [8.413, 1.668, 2.3], [8.188, 4.284, 8.639], [2.529, 0.288, 8.632], [8.786, 5.212, 10.938], [2.909, 5.898, 7.217], [10.604, 4.655, 4.083], [4.033, 6.538, 3.419], [0.512, 10.719, 3.753], [9.733, 9.737, 6.888], [7.401, 10.99, 0.53], [10.699, 6.218, 1.972], [2.684, 10.108, 10.977], [2.166, 4.527, 2.074], [3.816, 2.399, 2.246], [1.888, 1.995, 4.157], [4.284, 9.254, 8.96], [10.501, 1.124, 0.687], [8.663, 1.042, 7.798], [7.506, 0.58, 5.388], [8.588, 6.857, 8.961], [10.632, 3.668, 9.679], [10.887, 6.65, 10.259], [6.085, 0.696, 2.704], [3.756, 7.118, 0.786], [4.026, 3.487, 7.226], [1.583, 7.904, 8.178], [2.122, 2.736, 0.18], [4.519, 1.577, 4.694], [3.29, 4.629, 4.952], [6.108, 6.999, 1.756], [3.579, 8.403, 6.48], [2.107, 10.978, 5.789], [5.622, 4.385, 3.488]], "Si": [[4.629, 7.458, 2.166], [7.583, 1.578, 6.656], [3.526, 10.624, 9.676], [8.712, 5.695, 7.813], [3.999, 5.795, 10.791], [3.365, 1.535, 3.58], [3.064, 3.472, 1.279], [9.309, 6.728, 10.475], [0.021, 7.9, 2.33], [9.216, 10.556, 8.149], [7.496, 0.254, 2.095], [2.892, 4.369, 6.555], [9.446, 2.226, 1.165], [1.037, 0.748, 4.864], [9.075, 3.904, 9.975], [4.648, 5.319, 4.308], [9.831, 4.973, 2.743], [2.334, 7.386, 6.839], [4.75, 9.061, 7.391], [6.474, 7.077, 6.1]]}}, "structure_relaxed_by_dft": {"cubic_cell_side_angstrom": 11.027, "positions_angstrom": {"Ca": [[1.176, 10.871, 1.65], [0.883, 5.48, 8.431], [1.758, 7.942, 10.623], [1.543, 5.788, 3.802], [9.342, 9.943, 11.022], [5.955, 10.21, 4.499], [4.576, 10.841, 1.316], [2.523, 9.142, 4.202], [3.94, 1.225, 6.865], [10.315, 3.441, 5.918], [6.834, 0.852, 9.552], [7.922, 7.674, 2.841], [6.596, 7.949, 9.771], [6.597, 2.476, 4.083], [6.07, 4.113, 7.452], [0.736, 4.744, 0.41], [9.484, 10.206, 4.696], [6.576, 4.853, 1.379], [0.818, 1.627, 9.705], [0.897, 9.975, 7.436]], "O": [[9.999, 8.22, 3.458], [0.024, 8.889, 1.009], [2.496, 5.679, 10.123], [7.515, 5.997, 6.734], [4.601, 8.948, 2.642], [8.489, 7.811, 0.279], [4.745, 0.472, 10.146], [5.922, 7.872, 7.433], [10.494, 10.768, 9.121], [4.327, 4.347, 0.548], [5.343, 6.004, 9.861], [7.88, 3.067, 6.029], [8.428, 2.653, 10.857], [6.222, 1.832, 7.567], [7.979, 9.894, 9.064], [10.076, 3.618, 1.692], [6.862, 8.037, 4.916], [5.342, 5.917, 5.646], [8.001, 10.034, 2.932], [10.092, 5.411, 7.187], [8.266, 5.297, 2.775], [1.593, 7.808, 2.656], [1.392, 3.811, 6.807], [3.1, 0.067, 2.947], [10.774, 1.237, 5.675], [1.493, 7.42, 5.472], [5.194, 10.359, 6.655], [8.397, 1.667, 2.313], [8.166, 4.28, 8.618], [2.507, 0.286, 8.603], [8.759, 5.197, 10.922], [2.883, 5.876, 7.188], [10.599, 4.628, 4.079], [4.021, 6.538, 3.399], [0.505, 10.695, 3.738], [9.697, 9.692, 6.875], [7.358, 10.974, 0.537], [10.679, 6.194, 1.967], [2.676, 10.079, 10.955], [2.194, 4.544, 2.045], [3.821, 2.394, 2.237], [1.882, 1.997, 4.141], [4.283, 9.234, 8.951], [10.47, 1.106, 0.682], [8.641, 1.042, 7.798], [7.496, 0.587, 5.382], [8.555, 6.847, 8.945], [10.603, 3.645, 9.659], [10.86, 6.624, 10.234], [6.057, 0.717, 2.719], [3.766, 7.083, 0.741], [4.012, 3.477, 7.215], [1.588, 7.892, 8.165], [2.118, 2.715, 0.177], [4.515, 1.608, 4.707], [3.261, 4.611, 4.928], [6.104, 6.945, 1.717], [3.582, 8.38, 6.463], [2.112, 10.944, 5.77], [5.592, 4.375, 3.457]], "Si": [[4.628, 7.43, 2.127], [7.567, 1.587, 6.653], [3.51, 10.6, 9.651], [8.686, 5.692, 7.79], [4.001, 5.759, 10.713], [3.37, 1.544, 3.581], [3.074, 3.461, 1.261], [9.28, 6.716, 10.457], [0.021, 7.881, 2.314], [9.18, 10.515, 8.138], [7.464, 0.264, 2.104], [2.871, 4.345, 6.534], [9.424, 2.217, 1.166], [1.034, 0.75, 4.855], [9.045, 3.891, 9.954], [4.62, 5.306, 4.289], [9.813, 4.952, 2.743], [2.328, 7.371, 6.819], [4.749, 9.041, 7.38], [6.448, 7.053, 6.081]]}}, "run_times": ["melt and quench on the learned potential PET-MAD-S 1.6, 6 runs (98 to 100 atoms): 3,432 to 4,576 s each on 4 vCPUs (AMD EPYC, Intel Xeon).", "r²SCAN+rVV10 relaxation in VASP, 6 runs (98 to 100 atoms): 260 to 556 s each on 16 vCPUs (AMD EPYC, Intel Xeon).", "r²SCAN response to a field in VASP, 4 runs (98 to 100 atoms): 833 to 2,297 s each on 16 vCPUs (AMD EPYC, Intel Xeon).", "r²SCAN+rVV10 force constants in VASP, 4 runs (98 to 100 atoms): 438 to 1,068 s each on 16 vCPUs (AMD EPYC, Intel Xeon).", "r²SCAN+rVV10 elastic constants in VASP, 6 runs (98 to 100 atoms): 647 to 1,082 s each on 16 vCPUs (AMD EPYC, Intel Xeon).", "HSE06 levels in VASP, 4 runs (98 to 100 atoms): 130 to 263 s each on 16 vCPUs (AMD EPYC, Intel Xeon).", "r²SCAN optical spectrum in VASP, 4 runs (98 to 100 atoms): 513 to 703 s each on 16 vCPUs (AMD EPYC, Intel Xeon)."]}